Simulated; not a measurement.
{"formula": "Ba2CaMoO6", "space_group": "C2/m", "property": "band gap", "method": {"name": "HSE06, without phonons or spin–orbit coupling, but for the values that name the coupling", "program": "dft", "known_error": "In our tests on 25 oxides of early transition metals to which it gave 2 to 4 eV, HSE06 missed the measured gap, mostly an edge of absorption, by 0.4 eV on average, and was usually too wide."}, "notes": ["Coordinates of k are in the reciprocal axes of the conventional cell."], "structure": {"cell": {"a": 10.265, "b": 5.922, "c": 5.954, "beta": 125.34}, "sites": [["Ba", "4i", 0.2498, 0, 0.7487], ["Ca", "2a", 0, 0, 0], ["Mo", "2d", 0, 0.5, 0.5], ["O", "4i", 0.2721, 0, 0.2339], ["O", "8j", 0.0198, 0.2709, 0.2926]], "relaxed_in": "r²SCAN", "starting_structure": "a calculated one from the Alexandria database"}, "values": {"band_gap_eV": 3.54, "gap_type": "indirect, but nearly direct", "valence_top_at": "zone-boundary point k = (0.5, 0.5, −0.5)", "conduction_bottom_at": "zone-boundary point k = (1, 0, 0)", "least_direct_gap_eV": 3.55, "least_direct_gap_at": "zone-boundary point k = (1, 0, 0)", "band_gap_with_spin_orbit_eV": 3.54}, "ground_state": {"method": "r²SCAN", "program": "dft", "energy_above_hull_meV_per_atom": 0, "band_gap_eV": 2.58, "magnetic_order": "none"}, "notes_on_the_results": {"notes": ["Spin–orbit coupling doesn't change the gap in r²SCAN on this structure, and so is taken not to change HSE06's."]}, "run_times": {"this_property": ["HSE06 single point with band energies (10 atoms, 4×4×4 k-mesh, bands at 1 k-point): 24 s on 16 vCPUs (Intel Xeon).", "r²SCAN+SOC single point with band energies (10 atoms, 4×4×4 k-mesh, with a search for the band edges over many further k-points): 11 s on 16 vCPUs (Intel Xeon).", "Together these used 9.3 vCPU-minutes.", "Of these, the runs added for a study of the band edges with spin–orbit coupling (methods run: r²SCAN+SOC) used 2.9 vCPU-minutes.", "A calculation may also rest on runs that weren't added for it."]}}